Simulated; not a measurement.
{"formula": "Pt2Al3", "space_group": "P-3m1", "property": "surface energy and work function", "of": {"face": "(0 1 -1 1)", "termination": "Al, with Pt at 0.44 Å beneath it as cut"}, "method": {"name": "r²SCAN on a slab", "program": "dft", "known_error": "In our r²SCAN tests, work functions were 0.2 eV too low on average and up to 0.7 (37 faces of 16 crystals), and five elements' mean surface energies within 21% of measurement; compounds' are untested."}, "notes": ["The surface stress is rough: in our test on one face of a metal, it went from 0.8 to 1.9 N/m with the mesh and the thickness.", "The cut breaks 22.5 Pt–Al (2.58 to 2.70 Å), 18.7 Al–Al (2.87 to 3.04 Å) and 7.5 Pt–Pt (2.98 Å) bonds per nm², for the two new faces together.", "The slab is bare and stoichiometric. A learned potential (PET-OMat) chose its cut and starting positions, from which r²SCAN relaxed it. A reconstruction may have been missed, and no other thickness was tried.", "The values leave out spin–orbit coupling."], "caution": "The crystal's structure or ground state is in some doubt; see the notes after the results.", "structure": {"cell": {"a": 4.208, "c": 5.196}, "sites": [["Pt", "2d", "1/3", "2/3", 0.1661], ["Al", "1a", 0, 0, 0], ["Al", "2d", "1/3", "2/3", 0.647]], "relaxed_in": "r²SCAN", "starting_structure": "a calculated one from the Materials Project", "slab": {"atoms": 25, "thickness_A": 14.9, "surface_cell": {"a": 4.21, "b": 6.69, "gamma": 108.3}}}, "values": {"surface_energy_J_per_m2": 1.34, "work_function_eV": 4.41, "tensile_surface_stress_averaged_over_directions_N_per_m": 0.7, "outer_atoms_move_out_from_slab_middle_A": {"Al": -0.36}}, "ground_state": {"method": "r²SCAN", "program": "dft", "energy_above_hull_meV_per_atom": 0, "magnetic_order": "none"}, "notes_on_the_results": {"notes": ["The remaining notes are on the crystal's structure and ground state.", "Learned potentials relaxed some other structures of this formula and put them higher, and DFT didn't calculate them, so one may still be lower."]}, "run_times": {"this_property": ["The learned potential PET-OMat, first guess at the structure, which DFT may not use (5 atoms): 8 s on 4 vCPUs (Intel Xeon).", "The learned potential PET-OMat, screening and relaxations of candidate slabs, 3 runs (at most 112 atoms): from 29 s (1 face) to 3.0 min (13 faces) on 16 vCPUs (AMD EPYC), summing to 4.1 min.", "r²SCAN relaxation in a fixed cell, 4 runs (cell with vacuum): from 26 s (15 atoms, 81 k-points, 4 steps) to 2.6 min (40 atoms, 36 k-points, 4 steps) on 16 vCPUs (Intel Xeon), summing to 6.6 min.", "r²SCAN single point, 4 runs: from 33 s (25 atoms, 169 k-points, cell with vacuum) to 62 s (40 atoms, 78 k-points, cell with vacuum) on 16 vCPUs, summing to 3.2 min.", "r²SCAN single point, 4 runs: from 27 s (5 atoms, 13×13×13 k-mesh) to 87 s (5 atoms, 2,574 k-points) on 4 vCPUs, summing to 3.7 min.", "Together these used 4.0 vCPU-hours.", "These runs were for 4 cuts of its faces together."]}}